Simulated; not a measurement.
{"material": "amorphous Sb₃₆Ge₂₈S₁₉Te₁₇", "nominal_atomic_percent": {"Ge": 28.0, "S": 19.0, "Sb": 36.0, "Te": 17.0}, "how_its_cells_were_made": "A learned potential (a NEP) cooled 6 melts of about 100 atoms (starting temperature 1200 K) at 0.7 K/ps, under 0.3 GPa, and another, PET-MAD, annealed them. VASP, in r²SCAN+rVV10 without spin, then relaxed each glass's atoms and volume at 0 K. The melts were cooled under a load, which was chosen to bring six trial glasses near their measured densities. So fast a quench leaves more disorder than a real glass has, and the composition may really crystallise or unmix.", "cell": "Number 4 of 6. One cell's values scatter about the glass's.", "atoms_in_the_cell": {"Ge": 28, "S": 19, "Sb": 36, "Te": 17}, "structure": {"method": "A learned potential's quench, last relaxed in r²SCAN+rVV10 by our DFT code.", "cubic_cell_side_angstrom": 14.274, "positions_angstrom": {"Ge": [[10.18, 3.96, 4.23], [7.52, 7.09, 12.52], [4.17, 1.16, 1.53], [9.3, 7.15, 8.71], [0.31, 6.27, 7.28], [7.09, 11.77, 4.66], [13.59, 4.64, 4.33], [5.73, 9.1, 1.52], [13.28, 2.41, 14.19], [5.63, 5.53, 3.87], [14.27, 0.3, 10.55], [8.12, 5.58, 4.18], [9.18, 9.55, 0.03], [8.58, 6.33, 1.89], [11.24, 7.49, 11.38], [1.65, 9.58, 2.96], [7.59, 12.32, 11.69], [1.43, 7.24, 11.88], [5.34, 4.68, 1.44], [3.08, 2.22, 5.15], [0.18, 0.95, 1.77], [6.97, 13.06, 1.66], [8.86, 7.78, 5.13], [10.97, 6.3, 1.16], [0.81, 8.38, 14.0], [12.18, 8.62, 1.27], [11.21, 3.86, 0.57], [11.19, 13.89, 12.98]], "S": [[5.71, 11.33, 2.74], [11.68, 5.74, 3.57], [9.8, 7.3, 13.28], [8.03, 8.58, 1.98], [7.14, 9.34, 13.11], [9.7, 0.04, 0.37], [10.36, 7.2, 6.76], [9.93, 3.34, 12.97], [7.26, 5.48, 0.24], [12.69, 13.08, 0.24], [2.1, 9.94, 0.68], [1.17, 7.52, 5.62], [10.38, 8.96, 3.88], [13.54, 12.43, 10.85], [0.65, 4.12, 13.9], [9.81, 8.85, 10.03], [13.09, 4.78, 6.53], [14.1, 7.22, 1.36], [9.75, 3.02, 2.11]], "Sb": [[7.25, 4.38, 9.95], [5.3, 8.88, 10.48], [4.82, 0.13, 5.24], [13.72, 4.04, 9.97], [4.71, 2.62, 13.63], [1.0, 12.05, 7.58], [0.58, 13.31, 4.99], [2.31, 3.37, 12.15], [1.86, 5.85, 3.94], [2.0, 0.25, 8.7], [10.18, 2.57, 7.11], [5.99, 1.0, 7.77], [3.75, 5.95, 12.1], [13.55, 5.66, 12.24], [5.5, 12.37, 13.55], [4.7, 0.36, 11.83], [12.29, 13.53, 7.71], [3.6, 10.87, 7.0], [4.55, 12.48, 9.19], [7.43, 3.43, 7.23], [8.25, 1.88, 14.01], [6.84, 9.34, 5.98], [3.88, 4.72, 5.8], [12.27, 1.83, 11.58], [0.8, 1.57, 6.37], [1.15, 9.24, 10.06], [0.21, 12.1, 13.13], [7.04, 11.0, 9.37], [8.14, 13.44, 7.28], [12.43, 9.16, 5.23], [9.1, 0.8, 5.12], [10.06, 0.45, 9.1], [11.5, 13.5, 4.9], [6.39, 1.16, 3.08], [3.34, 8.35, 8.38], [2.96, 12.03, 3.81]], "Te": [[2.3, 2.68, 2.62], [5.01, 8.17, 4.15], [2.85, 13.18, 1.22], [9.08, 11.97, 2.86], [13.28, 8.07, 8.61], [6.71, 6.84, 8.46], [1.58, 0.39, 12.69], [13.4, 10.71, 3.06], [3.53, 11.07, 11.51], [10.9, 11.24, 6.68], [10.15, 11.82, 11.66], [7.57, 0.83, 11.31], [13.0, 2.1, 3.81], [10.06, 5.0, 9.98], [1.92, 4.84, 8.74], [12.86, 9.52, 12.9], [3.64, 6.52, 0.57]]}}, "density": {"method": "The volume that VASP's r²SCAN+rVV10 gave after the learned potential's quench.", "known_error": "It was about 4% under the measured density in 32 chalcogenide glasses and films.", "g_per_cm3": 5.25}, "thermal_conductivity": {"method": "Calculated by the harmonic theory of Allen and Feldman, in r²SCAN+rVV10 without spin, by our plane-wave PAW DFT code. That relaxed the cell's atoms again at its volume, to 0.003 eV/Å, and found its force constants by perturbation theory, at 300 eV and Γ. They were interpolated to 4×4×4 wavevectors. The long-ranged forces of the Born charges are left out in this cell, where the filled and empty levels at that k-point, which may be a defect's, lie within 0.5 eV, and the levels there are smeared by 0.05 eV. A mode's diffusivity sums its couplings to the others by the heat flux, and we gave that sum's delta function a Gaussian's standard deviation of 0.4 meV, which is four spacings of the lower half of the modes. The modes have Bose–Einstein statistics, and the structure is frozen at every temperature. Anharmonicity, the long free paths of sound waves, any electrons' heat and a film's interfaces are left out.", "known_error": "It usually reads low, and it failed its check on changes. For about 35 chalcogenide glasses and films at room temperature, it gave a median of about 0.75 of the measured value, and 0.6 to 1.15 for eight in ten. Most bulk selenides read about 0.7, as did Ge₂Sb₂Te₅, the best-measured film, while one laboratory's films and two Te-rich glasses mostly read high. It followed the changes among bulk Ge–Ga–Se glasses, but among like tellurides it did worse than assuming none. Other temperatures are unchecked, and many such glasses soften or crystallise below 600 K.", "at_300_k_w_per_m_k": 0.163, "along_x_y_and_z_at_300_k_w_per_m_k": [0.164, 0.17, 0.156], "by_temperature_w_per_m_k": {"100 K": 0.15, "150 K": 0.158, "200 K": 0.161, "250 K": 0.162, "300 K": 0.163, "400 K": 0.164, "500 K": 0.165, "600 K": 0.165}}, "run_times": ["r²SCAN+rVV10 relaxation, perturbation theory and Allen–Feldman sums in our DFT code (100 atoms): 713 s on 16 vCPUs (AMD EPYC)."]}